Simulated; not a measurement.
{"formula": "NiRh5Ga4", "space_group": "P4/mmm", "property": "magnetic ground state among collinear orders", "method": {"name": "r²SCAN", "program": "dft", "known_error": "On metals of V to Ni other than oxides and halides in our tests, it told rightly whether a magnet has a net moment or is an antiferromagnet in 82 of 96, made strong magnets' net moments 14% too large on average, and gave moments to 13 of 22 that have no magnetic order. Its competing phases and elements may have used any of our builds. Put on one zero, their energies agreed within 0.13 meV per atom in nine of ten, but about one magnetic run in fifty ended in another state."}, "notes": ["The moments are spins alone, and a site's is that within a sphere whose radius is about 0.4 of its atom's shortest bond.", "A label such as Rh2 counts that element's sites, in the structure's order.", "Moments that are too large can reverse the polarisation's sign, as they do in iron.", "In our tests r²SCAN made most magnetic metals' net moments too large, a few by over half. A weak moment can be several times too large, and even a large one may not be real."], "caution": "Some of these results are doubtful; see the notes after them.", "values": {"magnetic_order": "ferromagnetic", "kind_of_order_is_decided_in_this_method": false, "net_moment_μB_per_formula_unit": 1.73, "magnetisation_T": 0.15, "site_moments_μB": {"Ni": 1.07, "Rh2": 0.39}, "spin_polarisation_at_fermi_level_percent": -49, "list_of_orders": [{"order": "parallel spins", "energy_meV_per_magnetic_atom": 0}, {"order": "spins opposed in none of the Ni–Ni pairs at 3.00 Å, none at 4.24 Å and all of the Rh2–Rh2 pairs at 11.91 Å", "energy_meV_per_magnetic_atom": 3.3}, {"order": "spins opposed in half of the Ni–Ni pairs at 3.00 Å and half at 4.24 Å (0.1 μB on Rh)", "energy_meV_per_magnetic_atom": 57}]}, "structure": {"cell": {"a": 2.997, "c": 14.822}, "sites": [["Ni", "1a", 0, 0, 0], ["Rh", "1d", 0.5, 0.5, 0.5], ["Rh", "2h", 0.5, 0.5, 0.0981], ["Rh", "2h", 0.5, 0.5, 0.2992], ["Ga", "2g", 0, 0, 0.1928], ["Ga", "2g", 0, 0, 0.3979]], "relaxed_in": "r²SCAN", "starting_structure": "a calculated one from the Alexandria database"}, "ground_state": {"method": "r²SCAN", "program": "dft", "energy_above_hull_meV_per_atom": 38}, "notes_on_the_results": {"notes": ["By their coarse meshes of k-points, the list's energies can be several meV off.", "The polarisation is averaged over about 0.1 eV, and is negative since it favours the minority spin.", "The magnetic order is undecided, since the lowest states are too close to rank with confidence. One of them has opposed spins and no net moment, and the values are for another.", "This is the lowest state found from 15 collinear starts. The list's distances and energies, per Ni, are from rougher runs with fewer k-points, on the structure relaxed from parallel spins. With the two compared states relaxed and with the full k-points, the best other state lies 2.5 meV per Ni higher. The list leaves out further states, from +71 up."]}}